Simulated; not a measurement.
{"formula": "TiAg3Zn4", "space_group": "P4/mmm", "property": "magnetic moments under pressure", "method": {"name": "r²SCAN, from cells of slightly less and more volume with the shape and atoms relaxed, at 0 K", "program": "dft", "known_error": "In our tests of r²SCAN on three strongly magnetic metals, the net moment's fall with pressure was within 12% of the measured one in two of them, but three times too small in YFe₂, and in 29 crystals whose d ln m/d ln V was 1 or more, another meta-GGA found no magnetic order in half, and typically differed by a factor of two in the rest."}, "notes": ["The remaining notes are on the crystal's structure and ground state.", "r²SCAN can give a metal moments that are too large, or that the real one lacks, and can choose the wrong order."], "caution": "The crystal's structure or ground state is in some doubt; see the notes after the results.", "values": {"log_moment_slope_with_log_volume": 0.88, "hydrostatic_bulk_modulus_GPa": 108}, "structure": {"cell": {"a": 2.891, "c": 14.856}, "sites": [["Ti", "1a", 0, 0, 0], ["Ag", "1b", 0, 0, 0.5], ["Ag", "2g", 0, 0, 0.25], ["Zn", "2h", 0.5, 0.5, 0.1259], ["Zn", "2h", 0.5, 0.5, 0.3741]], "relaxed_in": "r²SCAN", "starting_structure": "a calculated one from the Alexandria database"}, "ground_state": {"method": "r²SCAN", "program": "dft", "energy_above_hull_meV_per_atom": 43, "magnetic_order": "antiferromagnetic", "kind_of_order_is_decided_in_this_method": false}, "notes_on_the_results": {"notes": ["With 2% less and more volume (steps of 0.02 in ln V), and the shape and atoms relaxed, in the same magnetic order, the pressure changes by +2.28 and −2.05 GPa, which is a bulk modulus of 108 GPa. Each 1% of volume changes a by 0.30% and c by 0.41%.", "The integral of the spin density's size, which is 0.13 μB per atom, changes by −1.72% when squeezed and by +1.80% when stretched, so d ln m/d ln V is 0.88.", "The remaining notes are on the crystal's structure and ground state.", "The magnetic order is undecided, since the lowest states are too close to rank with confidence."]}, "run_times": {"this_property": ["r²SCAN relaxation in a fixed cell, 7 runs (16 atoms, 392 k-points, spin-polarised): from 19 s (1 step) to 74 s (3 steps) on 16 vCPUs, summing to 4.6 min."]}}